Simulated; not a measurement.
{"formula": "PuBrF6", "space_group": "C2/m", "property": "orbital make-up of the electronic states", "method": {"name": "r²SCAN+rVV10, with Löwdin's projections of the states", "program": "our DFT code", "known_error": "In our tests on 61 crystals, our DFT code and VASP agreed within 0.05 eV on a centre and 1 point on a share nine times in ten, but another choice of orbitals often changes a share by 10 to 60% of itself, and typically moves a centre by 0.1 eV, or by 0.3 for an early metal's d and 0.7 for a metal's p."}, "notes": ["Our DFT code projects the states on free atoms' orbitals, made orthogonal by Löwdin's method, and our own script averages over energy, so counts and shares are approximate.", "A shell's centre is the mean energy of the middle 80% of its filled states, over all its element's atoms, and its marks are the means around their 10% and 90% points. Its count includes its share of the bonds, so a formally empty shell has one too.", "What a shell has below the lowest energy that is counted, as in the 2s bands of N, O and F, is left out, so its count can be short.", "Energies are from the valence-band top, and states are counted down to −12 eV. A shell may have gaps between its marks, so its centre is a mean and needn't be a level. Weight in a distant band can pull a mark far out, and the centre too.", "In reality the 5f states of Pu are much changed by spin–orbit coupling and by correlation, which are left out, so their figures are only a rough guide.", "The shares of the highest filled and the lowest empty state are means over any states that are degenerate with them. Those within 0.3 eV can differ, since a flatter band nearby can outweigh that state.", "The rest of the states lies in shells that aren't named, such as most elements' outer s, or in no orbital, as between the atoms. Most metals' empty p shells aren't projected on, so their neighbours' counts and shares take in part of that weight.", "The d shell of Pu is wide enough to take in part of the neighbours' states, so its weight in the filled states can be too high.", "These states are calculated without spin–orbit coupling, which would split Br 4p.", "The remaining notes are on the crystal's structure and ground state.", "A partly filled 5f shell has several states in r²SCAN, and a calculation can end in one that is up to 0.1 eV per atom above the lowest, with another gap and another ranking of the magnetic orders.", "r²SCAN puts the filled 5f levels of plutonium too high and the empty ones too low, so the real gap may be much wider than r²SCAN's, as it was by 1.5 to 2 eV in our tests of three dioxides.", "r²SCAN+rVV10 can choose the wrong magnetic order, or give one to a crystal that really has none."], "caution": "The crystal's structure or ground state is in some doubt; see the notes after the results.", "structure": {"cell": {"a": 5.138, "b": 8.434, "c": 6.473, "beta": 100.85}, "sites": [["Pu", "2a", 0, 0, 0], ["Br", "2d", 0, 0.5, 0.5], ["F", "4i", 0.4119, 0, 0.1866], ["F", "8j", 0.1005, 0.1673, 0.8099]], "relaxed_in": "r²SCAN+rVV10", "starting_structure": "a calculated one from the Alexandria database"}, "values": {"filled_shells": {"Pu 6d": {"electrons_per_atom": 1.2, "centre_eV": -4.54, "lower_mark_eV": -5.3, "upper_mark_eV": -3.5}, "Pu 5f": {"electrons_per_atom": 4.5, "centre_eV": -2.15, "lower_mark_eV": -4.2, "upper_mark_eV": -0.7}, "Br 4p": {"electrons_per_atom": 4.4, "centre_eV": -0.85, "lower_mark_eV": -5.7, "upper_mark_eV": -0.1}, "F 2p": {"electrons_per_atom": 5.3, "centre_eV": -3.78, "lower_mark_eV": -5.2, "upper_mark_eV": -2.5}}, "shares_within_0.3_eV_of_the_valence_band_top_percent": {"Br 4p": 85, "F 2p": 12, "Pu 5f": 2}, "shares_within_0.3_eV_of_the_conduction_band_bottom_percent": {"Pu 5f": 93, "F 2p": 5, "the rest": 1}, "shares_of_the_highest_filled_state_percent": {"Br 4p": 86, "F 2p": 12, "Pu 5f": 1}, "shares_of_the_lowest_empty_state_percent": {"Pu 5f": 94, "F 2p": 5, "the rest": 1}}, "ground_state": {"method": "r²SCAN+rVV10", "program": "our DFT code", "energy_above_hull_meV_per_atom": 133, "magnetic_order": "antiferromagnetic"}, "notes_on_the_results": {"notes": ["The remaining notes are on the crystal's structure and ground state.", "The ground state's moments on plutonium are the spins alone, without the orbital moments that spin–orbit coupling brings. The real moments on plutonium, and their order, may be quite different, or they may vanish."]}, "run_times": {"this_property": ["Our DFT code, r²SCAN+rVV10 single point with density of states (16 atoms, 120 k-points, 693-point k-mesh for the density of states, spin-polarised): 7.6 min on 16 vCPUs (Intel Xeon)."]}}